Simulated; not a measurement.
{"formula": "ZrZn2", "space_group": "Fd-3m", "property": "a calculation that gave no result", "of": {"calculation": "magnetocrystalline anisotropy", "settings": {"functional": "r2SCAN", "self-consistent": false}}, "method": {"name": "magnetocrystalline anisotropy, for the crystal as relaxed in r²SCAN", "program": "our DFT code"}, "notes": ["The remaining notes are on the crystal's structure and ground state.", "r²SCAN can give a metal moments that are too large, or that the real one lacks, and can choose the wrong order."], "structure": {"origin_choice": 2, "cell": {"a": 7.354}, "sites": [["Zr", "8a", 0.125, 0.125, 0.125], ["Zn", "16d", 0.5, 0.5, 0.5]], "relaxed_in": "r²SCAN", "starting_structure": "a measured one from the Crystallography Open Database"}, "ground_state": {"method": "r²SCAN", "program": "our DFT code", "energy_above_hull_meV_per_atom": 0, "magnetic_order": "ferromagnetic"}, "notes_on_the_results": {"notes": ["No orbital moments are given, since the spins' response to spin–orbit coupling could not be solved. By its cubic symmetry the crystal has no anisotropy of second order.", "The remaining notes are on the crystal's structure and ground state.", "Only estimates put some other structures of this formula higher, so one may still be lower. They rest partly on stored DFT results in our DFT code's r²SCAN and VASP's r²SCAN, shifted by a fit to the scale of our DFT code's r²SCAN, and partly on a structure that a learned potential relaxed, and DFT didn't."]}, "run_times": {"this_calculation": ["Our DFT code, r²SCAN single point with force-theorem magnetic anisotropy, stopped by an error (6 atoms, 7×7×7 k-mesh, spin-polarised): 11 s on 16 vCPUs (AMD EPYC)."]}}